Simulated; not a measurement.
{"formula": "Mg2TiO4", "space_group": "P4_122", "property": "barrier to an ion's migration", "of": {"ion": "Mg", "charge": 2, "mechanism": "vacancy", "path": "the easiest that leads in all three directions"}, "method": {"name": "r²SCAN in a supercell, on paths from nudged elastic bands in the learned potential PET-MAD", "program": "The DFT code, with UPET 0.3.1 and ASE 3.30 for the paths", "known_error": "For doubly charged ions in crystals without moments we have compared only four barriers with measurements, which plain r²SCAN missed by 0.1 to 0.3 eV, three of them too low."}, "notes": ["The barrier is the least energy, above the lowest form of one isolated vacancy, at which the hops that were found join into one network in three directions. The energy to make the vacancy, its binding to other defects, and zero-point motion are left out.", "The supercell has 56 atoms and repeats every 8.5 Å, with the crystal's lattice held. The vacancy is made by removing Mg²⁺, against a uniform background charge, so no polaron goes with it.", "The potential's own figures and the size corrections come from structures that the learned potential PET-MAD relaxed and DFT didn't. The potential was trained on r²SCAN, and has no notion of charge.", "Each energy has its own size correction, for the strain between the defect and its periodic copies, which the potential finds in a cell of 280 atoms. By a sum over point charges, the charge's interaction with its copies makes the barrier too high by about 0.8 eV divided by the static permittivity, which wasn't calculated.", "An element's sites are numbered in the order in which the structure lists them.", "The search follows a limited number of forms and hops, and can miss a lower path.", "Fixed settings of the search for hops, unless a run says otherwise: BFGS relaxes the defect's forms to 0.015 eV/Å or for 150 steps, whichever comes first. Each hop is first relaxed halfway along, in up to 5 of the roomiest ways past the atoms in between. Only hops that may bear on a barrier, and a few more, get a band, by one of those ways. Another way gets one only if its middle lies below that band's top, so a lower way can be missed. A band starts with 5 to 9 images between its ends, and has springs of 1 eV/Å² and the improved tangent. FIRE moves it to 0.3 eV/Å or for 25 steps, and then, with its top image climbing and looser limits for the others, to 0.04 eV/Å or for 80 steps. A band that passes a resting place is split there. A top image that hasn't settled is then moved on its own, by BFGS. A hop is given up if its ends relax to other places, if over 0.12 eV/Å is left on its top image, or if an atom jumps over 2.2 Å between images. In a larger cell BFGS relaxes each form and saddle to 0.01 eV/Å or for 110 steps, with a saddle kept from moving along its unstable mode, or along its band if none is found. It counts as lost there if its fastest atom's distance to one of its 4 nearest neighbours changes by over 0.3 Å. Any band still running 120 minutes into the search is stopped, and so is any relaxation at 180 minutes.", "Fixed settings of the denser bands in PET-MAD: up to 12 hops that still have no saddle, and may decide the easiest path or the barrier that was asked for, get such bands from two starts, and keep the lower. Those have 7 to 35 images between their ends, whatever number the run has set, and springs of 5 eV/Å². FIRE moves them whole for up to 250 steps, and only then do their top images climb, by BFGS. They are given up 220 minutes into the search, and in this potential the search's other two limits on time are 180 minutes longer than usual.", "Fixed settings of DFT's correction of a hop: it takes up to 10 quasi-Newton steps, which start from the potential's force constants and move no atom over 0.2 Å. They end once the next is predicted to change the energy by under 0.02 eV, or 0.06 after the last that is allowed, and that change is added. A saddle whose first forces reach 0.15 eV/Å (rms) is also tested by a step off it, if any step is left.", "The remaining notes are on the crystal's structure and ground state.", "In a wide-gap oxide of Ti, V, Nb, Ta, Mo or W, the gap in r²SCAN is typically 0 to 15% below the measured edge of absorption, by our tests."], "structure": {"cell": {"a": 5.978, "c": 8.396}, "sites": [["Mg", "4a", 0, 0.2485, 0], ["Mg", "4c", 0.2521, 0.2521, 0.375], ["Ti", "4b", 0.5, 0.2365, 0], ["O", "8d", 0.0266, 0.2627, 0.7523], ["O", "8d", 0.2607, 0.4831, 0.9834]], "relaxed_in": "r²SCAN", "starting_structure": "a calculated one from the Materials Cloud three-dimensional crystals database, as copied in the data set Massive Atomic Diversity"}, "values": {"barrier_in_all_three_directions_eV": 0.98, "hops_calculated_in_DFT": [{"between": "Mg2 and Mg2", "length_Å": 3.67, "direction": "along ⟨201⟩", "saddle_above_the_lowest_form_eV": 0.98}, {"between": "Mg2 and Mg2", "length_Å": 3.63, "direction": "along ⟨201⟩", "saddle_above_the_lowest_form_eV": 0.98}], "neighbours_of_the_moving_ion": {"at_the_limiting_saddle": "3 O at 1.92 Å", "nearest_other_atom_there": "O at 2.68 Å", "nearest_O_there_had_they_not_moved": "1.87 Å", "nearest_O_when_it_is_on_its_lattice_site": "4 at 1.98 Å"}, "size_correction_in_the_barrier_eV": 0.04, "by_the_learned_potential_alone": {"barrier_in_all_three_directions_eV": 0.83, "energies_along_the_limiting_hop_without_size_correction_eV": [0.28, 0.58, 0.79, 0.57, 0.41, 0.55, 0.77, 0.58, 0.27], "limiting_hop_bows_by_Å": 0.0}}, "ground_state": {"method": "r²SCAN", "program": "dft", "energy_above_hull_meV_per_atom": 5, "magnetic_order": "none"}, "notes_on_the_results": {"notes": ["As the potential relaxes it, without DFT, the vacancy is lowest at Mg1. It is 0.36 eV higher at Mg2.", "The search found no way from Mg1 onto the endless path that is as low as the path itself, whose forms lie about 0.4 eV or more above that one. That difference is part of the barrier, which therefore suits vacancies that have had time to settle among their forms. One that is already on the path moves more easily.", "In the potential, and before any correction for the cell's size, the limiting hop has a resting place on the way, 0.37 eV below the saddle.", "On the potential's vacancy and saddle, r²SCAN found forces of 0.14 eV/Å (rms). Relaxing them in r²SCAN moved atoms by up to 0.04 Å. That took 1 step for the vacancy and 1 step for the saddle.", "Of 6 candidate hops, the potential has a finished band for 3. With no correction for the cell's size, it has the limiting hop's top at 0.79 eV. The lowest hop that this calculation left to the potential is one from Mg1 to Mg1, of 2.97 Å along ⟨111⟩, with its top at 0.90 eV. Those with no finished band include one from Mg1 to Mg2, of 3.51 Å, whose roughly relaxed middle lies at 1.52 eV.", "The easiest path, which crosses the crystal along c, takes 0.82 eV, by a calculation that rests partly on structures which only the potential relaxed.", "In the supercell the potential has 0.81 eV for the saddle that limits its own easiest path, and on the same structures, with no atom moved, a second potential, PET-OMat, has 1.00 eV."]}, "run_times": {"this_property": ["The learned potential PET-MAD, relaxations and nudged elastic bands for a vacancy's hops, then single points of the smaller cell in PET-OMat (55 atoms, at least 3 paths, minima and saddles relaxed again with 279 atoms): 3.1 min on 16 vCPUs (Intel Xeon).", "The learned potential PET-MAD, finite-difference Hessian to precondition DFT's steps, 3 runs (55 atoms): 44 to 71 s each on 4 vCPUs (AMD EPYC), summing to 3.1 min.", "r²SCAN single point, 6 runs (55 atoms, 1 k-point, charged cell): 14 to 18 s each on 4 vCPUs (AMD EPYC), summing to 97 s.", "Together these used 68 vCPU-minutes."]}}